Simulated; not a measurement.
{"formula": "NbIr", "space_group": "P4/mmm", "property": "the elastic constants, and the bulk, shear and Young's moduli", "method": {"name": "small strains, starting from the crystal as relaxed in r²SCAN+D3", "program": "our DFT code", "run_in": "r²SCAN+D3", "as_run": ["Our DFT code strained the relaxed crystal, in r²SCAN+D3."], "in_general": "The cell is strained slightly along each independent direction, its atoms are relaxed, and the elastic constants are read from the stresses, in the ground state's own method and magnetic order. The moduli are Hill's means for a dense polycrystal at 0 K. They say how a perfect crystal gives at first, and nothing of when it yields or breaks. Our DFT code, VASP or ABINIT gives the forces and stresses, and our own scripts fit the constants to them. Outside our DFT code they also relax the atoms, and they correct VASP's stress for its cutoff."}, "notes": ["Our DFT code strained the relaxed crystal, in r²SCAN+D3."], "values": {"bulk_modulus_in_GPa": 285, "shear_modulus_in_GPa": 115, "Young's_modulus_in_GPa": 304}, "structure": {"cell": {"a": 2.848, "c": 3.855}, "sites": [["Nb", "1a", 0, 0, 0], ["Ir", "1d", 0.5, 0.5, 0.5]], "relaxed_in": "r²SCAN+D3", "starting_structure": "a measured one from the Crystallography Open Database"}, "notes_on_the_results": {"notes": ["Elastic constants in GPa (atoms relaxed under strains of about 2%, x along a and y in the plane of a and b): C₁₁ = 471, C₁₂ = 154, C₁₃ = 209, C₃₃ = 487, C₄₄ = 144, C₆₆ = 51.2.", "A polycrystal, by Hill's mean: bulk modulus 285 GPa, shear modulus 115 GPa, Young's modulus 304 GPa, Poisson's ratio 0.32."]}, "run_times": {"this_calculation": ["Our DFT code, r²SCAN+D3 relaxation in a fixed cell for the elastic constants, 4 runs (2 atoms, 17,661 k-points, 1 step): 10 to 32 s each on 16 vCPUs (AMD EPYC), summing to 85 s."]}}